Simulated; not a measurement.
{"formula": "SrCaGeS4", "space_group": "P2_1/m", "property": "Seebeck coefficient against doping and temperature", "of": {"carriers": "electrons"}, "method": {"name": "Boltzmann equation at a constant relaxation time, on HSE06's bands with spin–orbit coupling, as our own script fitted them to its levels and r²SCAN's", "program": "The DFT code and BoltzTraP2 26.3.1", "known_error": "In our only tests with gaps over 1 eV in r²SCAN, on three oxides and TiCoSb, whose gaps reach 2.2 eV, it fell short of all 14 measured coefficients, typically by a third."}, "notes": ["BoltzTraP2 interpolated the bands from 376 k-points that symmetry leaves distinct, and misses further points near the edges by about 1 meV.", "Each mass is that of one parabolic band with as many electrons and the same conductivity or Seebeck coefficient.", "The values without an axis are for grains of all orientations side by side. In so low a symmetry the axes are the conductivity's principal ones, which are found anew at each doping and temperature.", "While one sign of carrier conducts, the coefficient depends on how the relaxation time changes with energy, and not on its length. The second set of values has scattering in proportion to the density of states, which in doped crystals missed measurements by more, nearly always falling short, and sometimes had the wrong sign.", "Doping only moves the Fermi level in the static crystal's bands, which is crude at 10²¹ per cm³. Phonon drag and polarons are left out, and whether the crystal can be so doped or so heated isn't calculated.", "The remaining notes are on the crystal's structure and ground state.", "The gap in r²SCAN is typically 20 to 30% too narrow, by our tests."], "structure": {"cell": {"a": 6.623, "b": 6.696, "c": 8.032, "beta": 107.45}, "sites": [["Sr", "2e", 0.2447, 0.25, 0.4373], ["Ca", "2e", 0.2737, 0.25, 0.9451], ["Ge", "2e", 0.7328, 0.25, 0.8132], ["S", "2e", 0.9242, 0.25, 0.6311], ["S", "2e", 0.9263, 0.25, 0.0863], ["S", "4f", 0.4924, 0.0026, 0.2426]], "relaxed_in": "r²SCAN", "starting_structure": "a calculated one from the Alexandria database"}, "values": {"net_doping_per_cm3": [1e+18, 1e+19, 1e+20, 1e+21], "seebeck_coefficient_microvolt_per_K": {"300 K": [-480, -286, -123, -64], "600 K": [-608, -412, -232, -106], "900 K": [-688, -491, -300, -138]}, "seebeck_coefficient_with_scattering_by_density_of_states_microvolt_per_K": {"300 K": [-422, -229, -64, -14], "600 K": [-514, -317, -132, -28], "900 K": [-582, -384, -193, -56]}, "seebeck_coefficient_by_axis_microvolt_per_K": {"best conducting": {"300 K": [-484, -290, -130, -72], "600 K": [-621, -424, -244, -111], "900 K": [-698, -500, -308, -138]}, "second": {"300 K": [-467, -272, -101, -67], "600 K": [-560, -364, -182, -116], "900 K": [-681, -486, -314, -156]}, "third": {"300 K": [-493, -298, -137, -11], "600 K": [-633, -437, -251, -52], "900 K": [-662, -461, -251, -99]}}, "conductivity_over_relaxation_time_1e18_per_ohm_m_s": {"300 K": [0.035, 0.35, 3.3, 24], "600 K": [0.03, 0.3, 2.8, 22], "900 K": [0.025, 0.25, 2.4, 20]}, "conductivity_over_relaxation_time_by_axis_1e18_per_ohm_m_s": {"best conducting": {"300 K": [0.06, 0.6, 5.8, 49], "600 K": [0.055, 0.55, 5.3, 45], "900 K": [0.048, 0.48, 4.7, 40]}, "second": {"300 K": [0.032, 0.31, 2.6, 15], "600 K": [0.021, 0.21, 1.8, 13], "900 K": [0.014, 0.14, 1.4, 12]}, "third": {"300 K": [0.014, 0.15, 1.4, 7.3], "600 K": [0.014, 0.14, 1.4, 6.8], "900 K": [0.013, 0.13, 1.2, 6.2]}}, "fermi_level_above_the_conduction_band_bottom_eV": {"300 K": [-0.08, -0.02, 0.08, 0.24], "600 K": [-0.23, -0.1, 0.03, 0.22], "900 K": [-0.41, -0.23, -0.04, 0.19]}, "conductivity_mass_in_electron_masses": {"300 K": [0.79, 0.8, 0.86, 1.2], "600 K": [0.93, 0.94, 0.99, 1.3], "900 K": [1.1, 1.1, 1.2, 1.4]}, "seebeck_mass_in_electron_masses": {"300 K": [0.9, 0.91, 1.0, 2.2], "600 K": [1.2, 1.2, 1.4, 1.9], "900 K": [1.5, 1.5, 1.6, 1.8]}, "highest_power_factor_over_relaxation_time_1e10_W_per_m_K2_s": {"300 K": 10, "600 K": 25, "900 K": 38}, "doping_at_that_power_factor_per_cm3": {"300 K": 8e+20, "600 K": 7e+20, "900 K": 8e+20}, "seebeck_coefficient_at_that_power_factor_microvolt_per_K": {"300 K": -72, "600 K": -122, "900 K": -153}, "with_a_coefficient_of_at_least_100_microvolt_per_K": {"highest_power_factor_over_relaxation_time_1e10_W_per_m_K2_s": {"300 K": 5.8}, "doping_at_that_power_factor_per_cm3": {"300 K": 2e+20}, "seebeck_coefficient_at_that_power_factor_microvolt_per_K": {"300 K": -100}}, "gap_of_these_bands_eV": 3.39}, "ground_state": {"method": "r²SCAN", "program": "dft", "energy_above_hull_meV_per_atom": 26, "magnetic_order": "none"}, "notes_on_the_results": {"notes": ["The bands are r²SCAN's, corrected by a fit to HSE06's own levels at 38 k-points. Near the edges the fit misses a point that is left out of it by about 2 meV, on average.", "The bands have a gap of 3.39 eV, against a gap of 2.76 eV in r²SCAN with spin–orbit coupling.", "Within 0.3 eV of their bottom, the conduction bands have minima at the zone-boundary point k = (0.5, 0, 0) (one valley), at a point near k = (0.37, 0, 0.02) (2 valleys, 0.15 eV higher) and at the zone-boundary point k = (0.5, 0, 0) (one valley, 0.27 eV higher). Here k is in the reciprocal axes of the conventional cell. Valleys with a barrier of under 15 meV between them count as one.", "The highest power factor is sought among the dopings of 10¹⁷ to 10²¹ per cm³ that give the coefficient the carriers' own sign, and leave the Fermi level within 0.5 eV of the gap. At 300 K its coefficient is under 100 μV/K in size, so the carriers' own conduction of heat would leave a poor thermoelectric."]}, "run_times": {"this_property": ["r²SCAN+SOC single point with band energies, 6 runs (14 atoms, 30 k-points): from 7 s (bands at 8 k-points) to 83 s (bands at 76 k-points) on 16 vCPUs, summing to 5.6 min.", "Gaussian-process model of a hybrid's correction to the bands, 3 runs: 2 to 3 s each on 4 vCPUs (AMD EPYC), summing to 7 s.", "HSE06+SOC single point with band energies, 2 runs (14 atoms, 18 k-points, light settings): 69 s (bands at 12 k-points) and 7.3 min (bands at 18 k-points) on 16 vCPUs.", "BoltzTraP2, band interpolation and Boltzmann transport (14 atoms, 12 bands, 376 irreducible k-points): 8 s on 4 vCPUs (AMD EPYC).", "BoltzTraP2, band interpolation and search for valleys (14 atoms, 12 bands, 376 irreducible k-points): 4 s on 4 vCPUs (AMD EPYC).", "Together these used 3.8 vCPU-hours."]}}